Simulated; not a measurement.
{"formula": "Sc3Zn2Ga3", "space_group": "Cmcm", "property": "orbital make-up of the electronic states", "method": {"name": "r²SCAN, with Löwdin's projections of the states", "program": "our DFT code", "known_error": "In our tests on 61 crystals, our DFT code and VASP agreed within 0.05 eV on a centre and 1 point on a share nine times in ten, but another choice of orbitals often changes a share by 10 to 60% of itself, and typically moves a centre by 0.1 eV, or by 0.3 for an early metal's d and 0.7 for a metal's p."}, "notes": ["Our DFT code projects the states on free atoms' orbitals, made orthogonal by Löwdin's method, and our own script averages over energy, so counts and shares are approximate.", "A shell's centre is the mean energy of the middle 80% of its filled states, over all its element's atoms, and its marks are the means around their 10% and 90% points. Its count includes its share of the bonds, so a formally empty shell has one too.", "In our tests against measurement (in arXiv:1505.05245 and arXiv:2007.11150), r²SCAN put the d states of Zn and Cd 1.6 to 3.2 eV too high.", "Energies are from the Fermi level, and states are counted down to −17 eV. A shell may have gaps between its marks, so its centre is a mean and needn't be a level. Weight in a distant band can pull a mark far out, and the centre too.", "Densities of states are of both spins, and are converged to about 5%, except beside narrow peaks and in dips. Those at the Fermi level are averaged over about 0.1 eV, so beside a steep edge they take in its tail.", "The rest of the states lies in shells that aren't named, such as most elements' outer s, or in no orbital, as between the atoms. Most metals' empty p shells aren't projected on, so their neighbours' counts and shares take in part of that weight.", "The d shell of Sc is wide enough to take in part of the neighbours' states, so its weight in the filled states and at the Fermi level can be too high."], "caution": "The crystal's structure or ground state is in some doubt; see the notes after the results.", "structure": {"cell": {"a": 4.146, "b": 10.136, "c": 13.697}, "sites": [["Sc", "4c", 0, 0.1458, 0.25], ["Sc", "8f", 0, 0.4193, 0.1145], ["Zn", "8f", 0, 0.2872, 0.5991], ["Ga", "4c", 0, 0.8573, 0.25], ["Ga", "8f", 0, 0.1084, 0.043]], "relaxed_in": "r²SCAN", "starting_structure": "a calculated one from the Alexandria database"}, "values": {"filled_shells": {"Sc 3d": {"electrons_per_atom": 1.9, "centre_eV": -1.6, "lower_mark_eV": -5.6, "upper_mark_eV": -0.2}, "Zn 3d": {"electrons_per_atom": 9.9, "centre_eV": -7.62, "lower_mark_eV": -7.9, "upper_mark_eV": -7.3}, "Ga 4s": {"electrons_per_atom": 1.3, "centre_eV": -6.75, "lower_mark_eV": -9.2, "upper_mark_eV": -2.8}, "Ga 4p": {"electrons_per_atom": 3.0, "centre_eV": -2.6, "lower_mark_eV": -6.6, "upper_mark_eV": -0.7}}, "states_at_the_fermi_level_per_eV_per_atom": 0.4, "mean_states_per_eV_per_atom_in_ranges_from_the_fermi_level": {"−1.5 to 0 eV": 0.58, "−0.3 to 0 eV": 0.52, "0 to 0.3 eV": 0.44, "0 to 1.5 eV": 0.54}, "shares_at_the_fermi_level_percent": {"Sc 3d": 69, "Ga 4p": 20, "Ga 4s": 1, "Zn 3d": 1, "the rest": 9}, "states_at_the_fermi_level_per_eV_per_atom_of_its_element": {"Sc 3d": 0.74, "Zn 3d": 0.014, "Ga 4s": 0.015, "Ga 4p": 0.21}}, "ground_state": {"method": "r²SCAN", "program": "our DFT code", "energy_above_hull_meV_per_atom": 48, "magnetic_order": "ferromagnetic", "kind_of_order_is_decided_in_this_method": false}, "notes_on_the_results": {"notes": ["Within 1.5 eV of the Fermi level the density of states, per eV and atom and averaged over about 0.1 eV, is highest (0.73) at +0.40 eV. Within 1.5 eV of the Fermi level it is lowest (0.37) at +0.05 eV.", "The remaining notes are on the crystal's structure and ground state.", "The magnetic order is undecided, since the lowest states are too close to rank with confidence. DFT often gives a metal weak moments that the real one lacks, so this one's may not be real."]}, "run_times": {"this_property": ["Our DFT code, r²SCAN single point with density of states (16 atoms, 243 k-points, 1,445-point k-mesh for the density of states, spin-polarised): 1.8 min on 16 vCPUs (AMD EPYC)."]}}